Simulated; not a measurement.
{"formula": "LaFe9Si4", "space_group": "I4/mcm", "property": "plasma frequency and Fermi velocity", "method": {"name": "r²SCAN", "program": "The DFT code and BoltzTraP2 26.3.1", "known_error": "In our tests on 28 metals, its plasma frequencies missed the measured ones by 13% in the median and were mostly too high, most of all in the magnets Fe and FeSn, at 1.7 and 2.6 times the measured."}, "notes": ["The sums over the Fermi surface are at 300 K, without spin–orbit coupling. The plasma frequency is Drude's, unscreened. All electrons are taken to have one mean free path λ, which isn't calculated. Correlations that make electrons heavier are left out.", "These are the figures of the magnetic order that is given, and can change much with that order.", "The remaining notes are on the crystal's structure and ground state.", "r²SCAN puts the magnetic metals Cr, Fe and Co too low in energy beside many of their compounds, so one that has been made can seem unstable, most of all where that element is among its competing phases.", "r²SCAN can give a metal moments that are too large, or that the real one lacks, and can choose the wrong order."], "caution": "Some of these results are doubtful; see the notes after them.", "values": {"plasma_frequency_eV": 2.6, "rms_fermi_velocity_1e5_m_per_s": 2.25, "resistivity_times_mean_free_path_1e-16_ohm_m2": 18.9, "lowest_plasma_frequency_eV": 2.44, "highest_plasma_frequency_eV": 2.9, "resistivity_times_mean_free_path_along_best_axis_1e-16_ohm_m2": 16.2, "resistivity_times_mean_free_path_along_worst_axis_1e-16_ohm_m2": 20.6, "spin_polarisation_of_current_percent": 59}, "structure": {"cell": {"a": 8.052, "c": 11.68}, "sites": [["La", "4a", 0, 0, 0.25], ["Fe", "4d", 0, 0.5, 0], ["Fe", "16k", 0.0635, 0.2029, 0], ["Fe", "16l", 0.1148, 0.6148, 0.3219], ["Si", "16l", 0.1786, 0.6786, 0.1201]], "relaxed_in": "r²SCAN", "starting_structure": "a calculated one from the Materials Project"}, "ground_state": {"method": "r²SCAN", "program": "dft", "energy_above_hull_meV_per_atom": 33, "magnetic_order": "ferromagnetic"}, "notes_on_the_results": {"notes": ["The plasma frequency is 2.44 eV in the ab plane and 2.90 along c, with a root mean square of 2.60.", "The resistivity times λ is 20.6 × 10⁻¹⁶ Ω m² in the ab plane and 16.2 along c, with a harmonic mean of 18.9.", "The mean plasma frequency is 2.32 eV for the majority spin and 1.17 eV for the minority spin, which add in squares. In these sums the two spins have 0.33 and 0.36 states per eV and atom, with root-mean-square velocities of 2.91 and 1.40 × 10⁵ m/s. With one relaxation time, the current's spin polarisation is 59%, in favour of the majority spin.", "A check of the slopes at some points suggests that the interpolation makes the plasma frequency about 3% too low."]}, "run_times": {"this_property": ["r²SCAN single point with band energies, 73 runs (28 atoms, 6×6×6 k-mesh, spin-polarised): from 39 s (bands at 27 k-points) to 3.3 min (bands at 186 k-points) on 16 vCPUs (AMD EPYC), summing to 2.2 h.", "BoltzTraP2, band interpolation and Boltzmann transport, 6 runs (28 atoms): from 5 s (24 bands, 59 irreducible k-points) to 88 s (25 bands, 2,601 irreducible k-points) on 4 vCPUs (AMD EPYC), summing to 2.3 min.", "BoltzTraP2, band interpolation and Boltzmann transport (28 atoms, 26 bands, 7,200 irreducible k-points): 5.4 min on 32 vCPUs (AMD EPYC).", "Together these used 38 vCPU-hours."]}}